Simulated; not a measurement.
{"formula": "BaMoSbO6", "space_group": "P312", "property": "phonon spectrum", "method": {"name": "harmonic phonons by finite displacements in r²SCAN+U", "program": "The DFT code for the forces and phonopy 4.13 for the dynamical matrices, with our own scripts for the force constants, their interpolation and the sums", "known_error": "In our tests of r²SCAN on magnetic insulators, mostly with a U, the highest optical frequency at Γ, without any longitudinal shift, was typically 1% from the measured one and at worst 35% (17 crystals), and the entropy, which lacks the spins' part, up to 22% too low (4). Those tests had phonopy's usual interpolation, and not this one, which hasn't been tested against measurement. It's least sure for the softest sound waves, which it can make too stiff or too soft, and so for the displacements, above all in layers, chains or molecules."}, "notes": ["The force constants are from frozen waves at 6 distinct wavevectors, on a superlattice that is at least 10 Å across.", "Its magnetic state has less symmetry than its space group, as has any distortion that comes with it, which can split modes, and where it makes two kinds of one named point, the softer is listed.", "The LO–TO splitting is from Born charges and ε∞ found by perturbation theory with PBEsol+U, on the crystal as relaxed in PBEsol+U, with a U of 4.38 eV on Mo, so the longitudinal modes and the highest frequency are less sure than the rest.", "The sums over the modes are given whether or not the crystal survives to each temperature, and leave out anharmonicity, thermal expansion and the spins' part.", "An instability between the calculated wavevectors could be missed, as could a weak one to a uniform strain.", "The Debye temperature is that of a Debye spectrum with the same mean frequency, and can lie far from the usual one, which rests on the sound waves.", "The values leave out spin–orbit coupling.", "The remaining notes are on the crystal's structure and ground state.", "The gap in r²SCAN+U may be too narrow, but a U on Mo or W can also open a gap in a crystal that is really a metal.", "r²SCAN+U can choose the wrong magnetic order, or give one to a crystal that really has none.", "A U can give moments to a compound with one d electron that really has none, as it does the metal SrVO₃, and VO₂, whose ions really pair."], "values": {"has_imaginary_modes": false, "highest_frequency_cm-1": 702, "optical_frequencies_at_gamma_cm-1": [85, 85, 101, 138, 184, 185, 222, 235, 285, 286, 323, 323, 419, 420, 492, 492, 535, 536, 573, 589, 649, 650, 658, 695], "frequencies_at_zone_boundary_cm-1": {"L": [29, 62, 72, 93, 108, 121, 167, 185, 190, 212, 242, 242, 276, 338, 362, 440, 478, 501, 501, 551, 569, 576, 610, 647, 657, 659, 695], "M": [44, 56, 68, 90, 107, 114, 179, 182, 200, 213, 239, 246, 273, 338, 354, 451, 472, 496, 518, 526, 555, 562, 632, 646, 657, 675, 699], "A": [54, 54, 69, 69, 85, 134, 143, 169, 171, 216, 235, 290, 290, 326, 326, 429, 429, 503, 504, 529, 530, 576, 643, 644, 658, 691, 694]}, "dispersion_cm-1": {"(ζ, 0, 0)": {"ζ = 0": [0, 0, 0, 85, 99, 101, 138, 185, 186, 222, 235, 285, 292, 323, 342, 419, 474, 492, 493, 535, 573, 589, 640, 650, 658, 673, 695], "ζ = 1/4*": [33, 57, 74, 78, 101, 125, 130, 181, 188, 223, 232, 278, 282, 331, 348, 437, 461, 498, 510, 531, 566, 572, 635, 648, 658, 675, 697], "ζ = 1/2": [44, 56, 68, 90, 107, 114, 179, 182, 200, 213, 239, 246, 273, 338, 354, 451, 472, 496, 518, 526, 555, 562, 632, 646, 657, 675, 699]}, "(ζ, ζ, 0)": {"ζ = 0": [0, 0, 0, 85, 99, 101, 138, 184, 187, 222, 235, 285, 291, 323, 342, 420, 473, 492, 493, 536, 573, 589, 640, 649, 658, 674, 695], "ζ = 1/3*": [57, 61, 88, 96, 104, 122, 176, 180, 192, 208, 222, 288, 290, 293, 365, 445, 488, 494, 520, 529, 547, 558, 626, 656, 657, 671, 696], "ζ = 1/2": [44, 56, 68, 90, 107, 114, 179, 182, 200, 213, 239, 246, 273, 338, 354, 451, 472, 496, 518, 526, 555, 562, 632, 646, 657, 675, 699]}, "(0, 0, ζ)": {"ζ = 0": [0, 0, 0, 85, 85, 130, 144, 184, 185, 232, 235, 285, 286, 323, 323, 419, 420, 492, 492, 535, 536, 574, 649, 650, 658, 684, 695], "ζ = 1/4*": [33, 34, 57, 80, 80, 133, 144, 176, 178, 222, 237, 287, 288, 324, 325, 423, 425, 497, 497, 532, 534, 575, 646, 647, 658, 687, 695], "ζ = 1/2": [54, 54, 69, 69, 85, 134, 143, 169, 171, 216, 235, 290, 290, 326, 326, 429, 429, 503, 504, 529, 530, 576, 643, 644, 658, 691, 694]}}, "density_of_states": {"bin_width_cm-1": 40, "percent_of_modes": [1, 10, 8, 5, 9, 7, 4, 4, 5, 1, 1, 6, 7, 7, 5, 3, 11, 4]}, "mean_frequency_cm-1": 355, "mean_frequency_by_element_cm-1": {"Ba": 83, "Mo": 261, "Sb": 228, "O": 437}, "debye_temperature_of_the_mean_frequency_K": 680, "widest_gap_cm-1": 47, "branch_groups": [{"branches": 15, "range_cm-1": [0, 372], "kinetic_energy_percent": {"O": 46, "Ba": 20, "Sb": 17, "Mo": 16}}, {"branches": 12, "range_cm-1": [419, 702], "kinetic_energy_percent": {"O": 92}}], "zero_point_energy_meV_per_atom": 65.9, "vibrational_free_energy_meV_per_atom": {"50 K": 66, "100 K": 63, "200 K": 52, "298 K": 33, "600 K": -60, "1000 K": -239}, "vibrational_entropy_J_per_K_mol_atoms": {"50 K": 2.4, "100 K": 6.8, "200 K": 14.9, "298 K": 21.7, "600 K": 36.6, "1000 K": 48.7}, "isochoric_heat_capacity_J_per_K_mol_atoms": {"50 K": 4.2, "100 K": 8.6, "200 K": 15.1, "298 K": 18.9, "600 K": 23.1, "1000 K": 24.2}, "isochoric_specific_heat_at_298_K_J_per_g_K": 0.378, "mean_on_site_force_constant_N_per_m": {"Ba": 69, "Mo": 552, "Sb": 577, "O": 214}, "rms_displacement_along_one_axis_at_298_K_Å": {"Ba": 0.106, "Mo": 0.076, "Sb": 0.076, "O": 0.101}, "rms_displacement_along_one_axis_at_0_K_Å": {"Ba": 0.041, "Mo": 0.034, "Sb": 0.033, "O": 0.059}, "rms_displacement_by_axis_at_298_K_Å": {"Ba": {"c": 0.085, "perpendicular to c": 0.114}, "Mo": {"c": 0.091, "perpendicular to c": 0.068}, "Sb": {"c": 0.09, "perpendicular to c": 0.068}, "O": {"c": 0.102, "perpendicular to c": 0.1}}}, "structure": {"cell": {"a": 5.363, "c": 5.655}, "sites": [["Ba", "1a", 0, 0, 0], ["Mo", "1d", "1/3", "2/3", 0.5], ["Sb", "1f", "2/3", "1/3", 0.5], ["O", "6l", 0.0018, 0.4016, 0.6978]], "relaxed_in": "r²SCAN+U (U = 2.7 eV on Mo)", "starting_structure": "a calculated one from the Alexandria database"}, "ground_state": {"method": "r²SCAN+U", "program": "dft", "energy_above_hull_meV_per_atom": 70, "magnetic_order": "antiferromagnetic"}, "notes_on_the_results": {"notes": ["For the interpolation, each force constant, apart from the dipoles' part, which is summed by Ewald's method, is shared among its pair's periodic images, with weights that fall as the seventh power of their distance, and the shares are then adjusted to meet Born and Huang's conditions of rotational invariance and zero stress. That leaves the modes at the superlattice's own wavevectors as they were calculated.", "The optical frequencies at Γ are without the shift of the longitudinal modes, which takes none above the highest.", "The zone's boundary is listed only where a wave doubles the cell. The softest mode there has 50% of its kinetic energy on Ba, 20% on O, 16% on Sb and 13% on Mo, and moves the atoms mostly perpendicular to c.", "The forces are those of its calculated antiferromagnetic order at 0 K.", "The dispersion's lines are in the reciprocal axes of the conventional cell, and run from Γ up to the wave that doubles the primitive cell. A point with * is interpolated, which is least sure for the lowest branches, and can make a real mode imaginary, or an imaginary one real. At ζ = 0 the longitudinal modes have their shift for that direction. The moments make some equivalent directions unlike. Each line is only one of those, and its indices don't say which."]}, "run_times": {"this_property": ["r²SCAN+U single point, 128 runs (spin-polarised): from 12 s (18 atoms, 96 k-points) to 66 s (36 atoms, 48 k-points) on 16 vCPUs, summing to 68 min.", "PBEsol+U single point, 4 runs (18 atoms, spin-polarised): from 9 s (24 k-points, light settings) to 18 s (36 k-points) on 4 vCPUs (AMD EPYC), summing to 52 s.", "PBEsol+U single point (18 atoms, 147 k-points, spin-polarised): 15 s on 16 vCPUs (AMD EPYC).", "PBEsol+U search for the lowest filling of the orbitals, 2 runs (18 atoms, 12 k-points, spin-polarised, light settings): 8 to 43 s each on 4 vCPUs (AMD EPYC).", "PBEsol+U relaxation (18 atoms, 36 k-points, spin-polarised, 5 steps): 11 s on 16 vCPUs (AMD EPYC).", "PBEsol+U single point with band energies, 3 runs (18 atoms, 147 k-points, spin-polarised): from 23 s (bands at 34 k-points) to 40 s (bands at 110 k-points) on 16 vCPUs (AMD EPYC), summing to 92 s.", "PBEsol+U DFPT permittivity and Born charges with their ground state (18 atoms, 72 k-points, further k-points of its own for the field's response, spin-polarised): 38 s on 16 vCPUs (AMD EPYC).", "phonopy, phonon spectrum and thermal properties from given force constants (9 atoms): 5 s on 4 vCPUs (AMD EPYC).", "phonopy, phonon spectrum and thermal properties from given force constants (9 atoms): 29 s on 1 vCPU (Intel Xeon).", "phonopy, phonon density of states from given force constants (9 atoms): 12 s on 1 vCPU (Intel Xeon).", "phonopy, phonon dispersion from given force constants (9 atoms): 1 s on 1 vCPU (Intel Xeon).", "Together these used 19 vCPU-hours."]}}